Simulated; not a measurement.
{"formula": "CaFeAgP", "space_group": "P4/nmm", "property": "relaxed structure and formation energy", "method": {"name": "r²SCAN", "program": "dft", "known_error": "On magnetic metals in our tests, it missed measured formation enthalpies by 0.08 eV per atom and volumes by 2% on average. Its competing phases and elements may have used any of our builds. Put on one zero, their energies agreed within 0.13 meV per atom in nine of ten, but about one magnetic run in fifty ended in another state."}, "notes": ["A learned potential took the relaxation's first steps, and DFT finished it. No distortion of lower symmetry was looked for, except any that an order of spins or orbitals brings, so the crystal may be unstable against one.", "The hull is built from a list of measured and predicted phases of these elements, in the same method. Most of those were relaxed by a learned potential and then loosely by DFT, which in a few left the potential's cell as it was.", "In our tests the cohesive energies of 22 transition metals missed by 0.4 eV per atom on average, and a compound carries its elements' errors in proportion.", "The states at the Fermi level are averaged over about 0.1 eV.", "Our list of phases has no other structure of this formula, so none was compared.", "r²SCAN puts the magnetic metals Cr, Fe and Co too low in energy beside many of their compounds, so one that has been made can seem unstable, most of all where that element is among its competing phases. In our tests, the formation energies of CoSb, Co₂P, Zr₂Co, HfCo₂, FeGe, FeSi and Cr₃Si lay about 0.1 to 0.2 eV per atom above measured ones, but those of Pt's alloys with Cr or Fe (CrPt₃, FePt, FePt₃ and Fe₃Pt) lay about as far below.", "In square sheets of Fe in tetrahedra, r²SCAN gives moments that are too large, and often a gap. Real crystals with such sheets are mostly metals, with smaller moments or, as in FeSe and LiFeAs, no magnetic order.", "r²SCAN can give a metal moments that are too large, or that the real one lacks, and can choose the wrong order."], "caution": "Some of these results are doubtful; see the notes after them.", "values": {"formation_energy_eV_per_atom": -0.557, "energy_above_hull_meV_per_atom": 102, "cohesive_energy_eV_per_atom": 3.81, "band_gap_eV": 0.0, "states_at_fermi_level_per_eV_per_atom": 0.41, "unenhanced_sommerfeld_coefficient_mJ_per_K2_per_mol_of_atoms": 0.97, "density_g_per_cm3": 5.12, "volume_Å3_per_atom": 19.03, "magnetic_order": "antiferromagnetic", "kind_of_order_is_decided_in_this_method": true, "net_moment_μB_per_formula_unit": 0.0, "dimensions_of_bonding": 3, "is_polar": false, "nearest_neighbours_Å": {"Fe–P": 2.31, "Ag–Ag": 2.69, "Ca–P": 2.99}, "neighbours": {"Ca": "4 P at 2.99 Å, 4 Fe at 3.24 Å and 4 Ag at 3.25 Å", "Fe": "4 P at 2.31 Å and 4 Fe at 2.69 Å [FeP₄ tetrahedron]", "Ag": "4 Ag at 2.69 Å and 4 Ca at 3.25 Å", "P": "4 Fe at 2.31 Å and 4 Ca at 2.99 Å"}, "shortest_distances_of_other_pairs_Å": {"Ca–Ca": 3.8}, "lowest_mixture_of_other_formulas": [{"formula": "Ca4P3", "space_group": "Pbam", "share_of_atoms": 0.35, "formation_energy_eV_per_atom": -1.341, "structure_is_by_analogy": true}, {"formula": "CaFe2P2", "space_group": "I4/mmm", "share_of_atoms": 0.25, "formation_energy_eV_per_atom": -0.757, "structure_is_from": "the Materials Project"}, {"formula": "Ag", "share_of_atoms": 0.25}, {"formula": "Fe", "share_of_atoms": 0.15}], "energy_above_that_mixture_meV_per_atom": 102}, "structure": {"origin_choice": 2, "cell": {"a": 3.805, "c": 10.518}, "sites": [["Ca", "2c", 0.25, 0.25, 0.249], ["Fe", "2a", 0.75, 0.25, 0], ["Ag", "2b", 0.75, 0.25, 0.5], ["P", "2c", 0.25, 0.25, 0.8759]], "relaxed_in": "r²SCAN", "before_relaxation": {"source": "a calculated one from the Alexandria database", "space_group": "P4/nmm", "origin_choice": 2, "cell": {"a": 3.823, "c": 10.285}, "sites": [["Ca", "2c", 0.25, 0.25, 0.24], ["Fe", "2a", 0.75, 0.25, 0], ["Ag", "2b", 0.75, 0.25, 0.5], ["P", "2c", 0.25, 0.25, 0.8909]]}}, "notes_on_the_results": {"notes": ["Through its 4 P, Ca shares edges with 4 Ca and 4 Fe, and corners with 4 Ca (Ca–P–Ca 128°) and 8 Fe. Through its 4 P, Fe shares edges with 4 Ca and 4 Fe, and corners with 8 Ca and 4 Fe (Fe–P–Fe 111°). That count leaves out Ag.", "The formation energy is relative to fcc Ca, ferromagnetic bcc Fe, fcc Ag and black P (measured enthalpies usually start from red P or else from white P, which lies higher).", "In its magnetic order, a distortion strains the crystal by up to 0.9%, which is averaged out in the structure that is given."]}, "run_times": {"relaxation_and_ground_state": ["The learned potential PET-OMat, first guess at the structure, which DFT may not use (8 atoms): 8 s on 4 vCPUs (AMD EPYC).", "r²SCAN single point, 16 runs: from 9 s (8 atoms, 324 k-points, light settings) to 41 s (16 atoms, 128 k-points, spin-polarised, light settings) on 4 vCPUs (AMD EPYC), summing to 5.2 min.", "r²SCAN single point, 17 runs (spin-polarised): from 11 s (16 atoms, 100 k-points, light settings) to 52 s (32 atoms, 100 k-points, light settings) on 16 vCPUs (AMD EPYC), summing to 7.7 min.", "r²SCAN relaxation (8 atoms, 256 k-points, 5 steps): 19 s on 4 vCPUs (AMD EPYC).", "r²SCAN relaxation, 7 runs (spin-polarised): from 17 s (8 atoms, 256 k-points, 7 steps) to 57 s (16 atoms, 400 k-points, 4 steps) on 16 vCPUs (AMD EPYC), summing to 3.8 min.", "r²SCAN single point, 4 runs (spin-polarised, light settings): from 26 s (8 atoms, 196 k-points) to 31 s (8 atoms, 256 k-points) on 4 vCPUs (AMD EPYC), summing to 1.9 min.", "r²SCAN single point with band energies (16 atoms, 400 k-points, bands at 162 k-points, spin-polarised): 39 s on 16 vCPUs (AMD EPYC).", "Together these used 3.7 vCPU-hours."]}}